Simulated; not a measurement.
{"title": "The residual resistivity of W (bcc) with Cr on sites of W, 6.0 for each 100 of all its sites", "composition, at.%": {"W": 94.0, "Cr": 6.0}, "the perfect crystal": "W (bcc), Im-3m (229)", "series": ["The residual resistivity of W (bcc) with Cr on sites of W", "The residual resistivity of W (bcc) with defects, about 6 for each 100 of all the crystal's sites", "The residual resistivity of metals with Cr on sites of the host, about 6 for each 100 of all the crystal's sites"], "method": "The Kubo–Greenwood formula, summed by our own script on the levels and velocities of plane-wave PAW DFT in VASP 6.6.1, in r²SCAN, PBEsol and LDA, all on structures that PBEsol relaxed at 400 eV on 2×2×2 k-points. Each method has one self-consistent run on each cell, on 8 other inequivalent k-points, at 400 eV, with a Gaussian smearing of 0.1 eV and the PBE PAW datasets Cr_pv and W. These cells have no spin, since PBEsol, begun with parallel moments, had kept none over 0.15 μB by the end of its relaxation, though its iterations can lose weak ones. A periodic cell conducts perfectly by itself, so each one's conductivity, as a mean over directions, was summed with an added scattering rate η of 0.1 to 0.5 eV (a Lorentzian's half width), and fitted to 1/(ρ + aη) + cη. The result is the cells' mean ρ, and the extrapolation is our own. The atoms are at rest, so it leaves out phonons, as well as grain boundaries, surfaces, spin–orbit coupling and localisation beyond the cell.", "structures found by": "Three supercells of different shapes each had 200 W sites. In each, 12 random W atoms were replaced by Cr. Each cell was shaken and relaxed on the learned potential PET-MAD, and PBEsol then relaxed its atoms and its cell. The disorder is frozen in, and wasn't annealed. We didn't calculate whether the crystal would hold so much, or would hold it in this form, so a real film may instead have other defects, clusters or a second phase.", "our tests": "We compared about 680 of our results with about 3 defects for each 100 sites, in PBEsol, with the dilute limit by another method and program, which they needn't match exactly. In hosts with ample carriers, about 530 defects with no spin gave a median of 0.99 times that limit, with four fifths between 0.78 and 1.22 times, and all between 0.3 and 2.5. Another 70 weak scatterers, whose limit is under 5 µΩ·cm, gave 0.8 to 2.3 times, and 34 that were run with spin 0.2 to 1.9. In semimetals and other hosts with few carriers, 46 gave 0.1 to 3.3 times. That leaves out the cases that we call unresolved and ten whose guests lay in another place, and no larger amount was compared. The functionals share these errors, so their spread is no bound on them.", "lab check": "This method narrowly passed its lab check on crystals. r²SCAN (or PBEsol, for three with moments) was off by a factor of 1.32 on average, where our limit for passing is 1.35, against the measured residual resistivities of 21 crystals with 2 to 26% of vacancies or solutes. It gave 0.6 to 1.3 times the measured value, but 3.5 times for one nitride whose perfect crystal is unstable. It put in the right order all ten pairs that differ only in amount, and whose measured values differ by over 20%. None had interstitials or exchanged atoms, and none was of NiAl, TiN, Ru, Mo, Rh or Ir.", "doubts": ["Spin–orbit coupling, which these values lack, raised the resistivity of a lone defect of their sort by 54% in our other runs.", "Some of these results are doubtful; see the notes after them."], "results": {"r²SCAN": {"the residual resistivity, in µΩ·cm": 2.0, "the same from each cell alone, µΩ·cm": [1.7, 2.0, 2.2], "the same from η of 0.2 to 0.6 eV, µΩ·cm": 2.5, "the same for the perfect crystal, which should give zero, µΩ·cm": 0.1, "states at the Fermi level, per eV and atom": 0.42, "the perfect crystal's states there": 0.4}, "PBEsol": {"the residual resistivity, in µΩ·cm": 1.8, "the same from each cell alone, µΩ·cm": [1.6, 1.8, 2.1], "the same from η of 0.2 to 0.6 eV, µΩ·cm": 2.3, "the same for the perfect crystal, which should give zero, µΩ·cm": 0.1, "states at the Fermi level, per eV and atom": 0.48, "the perfect crystal's states there": 0.44}, "LDA": {"the residual resistivity, in µΩ·cm": 1.8, "the same from each cell alone, µΩ·cm": [1.6, 1.8, 2.1], "the same from η of 0.2 to 0.6 eV, µΩ·cm": 2.3, "the same for the perfect crystal, which should give zero, µΩ·cm": 0.1, "states at the Fermi level, per eV and atom": 0.5, "the perfect crystal's states there": 0.45}}, "the methods' range, as % of their mean": 11, "the resistivity over the number of defects for each 100 of all the sites, µΩ·cm": {"r²SCAN": 0.33, "PBEsol": 0.3, "LDA": 0.3}, "each element's rough share of the states at the Fermi level within the atoms' spheres, in r²SCAN, %": {"W": 88, "Cr": 12}, "the relaxed cells, in PBEsol": {"density, g/cm³": 19.1, "the perfect crystal's density, g/cm³": 19.7, "swelling over the perfect crystal with as many sites, % by volume (unsure by 0.5 points or more)": -1.6, "the largest principal strain of any cell against the perfect crystal, at equal volumes, % (unsure by up to 2 points)": 0.1, "rms move of the atoms from their sites, Å": 0.02, "shortest and typical distance from an atom of the first element to the nearest of the second, Å": {"Cr–Cr": [2.69, 3.18], "Cr–W": [2.63, 2.66], "W–W": [2.64, 2.69]}}, "the first cell": {"vectors, Å": [[-3.123, -6.247, -12.505], [3.12, -12.498, 6.256], [-14.083, -1.569, 4.7]], "atoms, Å": [["Cr", -4.7, -17.19, -4.69], ["Cr", -7.83, -17.19, 1.58], ["Cr", -1.56, -14.05, -1.55], ["Cr", 0.0, -12.49, 0.01], ["Cr", -9.39, -9.35, 0.01], ["Cr", -9.39, -6.27, 0.01], ["Cr", -9.4, -12.5, 6.26], ["Cr", -1.56, -4.69, -1.54], ["Cr", -0.01, -9.38, 3.13], ["Cr", -4.7, -7.82, 4.69], ["Cr", -1.56, -4.69, 1.54], ["Cr", -10.96, -4.7, 4.69], ["W", -9.4, -18.75, -3.12], ["W", -7.81, -17.19, -4.69], ["W", -6.26, -15.63, -6.25], ["W", -6.25, -18.74, -3.13], ["W", -3.15, -15.64, -6.25], ["W", -1.59, -14.08, -7.83], ["W", -1.58, -17.19, -4.69], ["W", -14.09, -14.07, -4.69], ["W", -12.53, -12.49, -6.27], ["W", -14.1, -17.19, -1.56], ["W", -12.53, -15.63, -3.12], ["W", -10.95, -14.06, -4.69], ["W", -9.37, -12.52, -6.26], ["W", -7.82, -10.96, -7.82], ["W", -6.24, -9.39, -9.4], ["W", -4.69, -7.83, -10.95], ["W", -12.53, -18.75, 0.01], ["W", -10.96, -17.19, -1.55], ["W", -9.39, -15.63, -3.12], ["W", -7.82, -14.07, -4.7], ["W", -6.27, -12.52, -6.27], ["W", -4.7, -10.95, -7.84], ["W", -3.14, -9.39, -9.4], ["W", -7.82, -17.19, -1.54], ["W", -6.24, -15.64, -3.14], ["W", -4.7, -14.08, -4.69], ["W", -3.13, -12.51, -6.26], ["W", -1.57, -10.94, -7.82], ["W", -4.7, -17.18, -1.57], ["W", -3.13, -15.63, -3.13], ["W", -1.57, -14.07, -4.67], ["W", -0.02, -15.6, -3.1], ["W", -15.64, -9.4, -6.26], ["W", -14.08, -7.83, -7.81], ["W", -14.09, -10.94, -4.7], ["W", -12.53, -9.39, -6.26], ["W", -10.95, -7.81, -7.81], ["W", -14.09, -14.07, -1.55], ["W", -12.52, -12.5, -3.12], ["W", -10.96, -10.94, -4.69], ["W", -9.39, -9.38, -6.24], ["W", -7.82, -7.81, -7.82], ["W", -6.27, -6.24, -9.4], ["W", -12.53, -15.63, 0.02], ["W", -10.95, -14.07, -1.55], ["W", -9.39, -12.5, -3.12], ["W", -7.82, -10.94, -4.69], ["W", -6.26, -9.38, -6.25], ["W", -4.69, -7.81, -7.82], ["W", -3.13, -6.25, -9.38], ["W", -10.95, -17.19, 1.58], ["W", -9.38, -15.64, 0.03], ["W", -7.82, -14.07, -1.55], ["W", -6.26, -12.5, -3.12], ["W", -4.69, -10.95, -4.69], ["W", -3.13, -9.38, -6.25], ["W", -15.65, -9.38, -3.12], ["W", -6.27, -15.64, 0.02], ["W", -4.68, -14.07, -1.56], ["W", -3.11, -12.52, -3.1], ["W", -1.56, -10.94, -4.68], ["W", -3.12, -15.6, -0.01], ["W", -0.02, -12.51, -3.09], ["W", -0.02, -15.58, -0.01], ["W", -14.08, -7.82, -4.68], ["W", -12.5, -6.24, -6.23], ["W", -14.08, -10.94, -1.55], ["W", -12.51, -9.37, -3.11], ["W", -10.95, -7.8, -4.68], ["W", -9.4, -6.24, -6.23], ["W", -12.52, -12.5, 0.02], ["W", -10.94, -10.92, -1.53], ["W", -9.39, -9.37, -3.1], ["W", -7.83, -7.81, -4.68], ["W", -6.26, -6.24, -6.25], ["W", -4.69, -4.67, -7.82], ["W", -12.55, -15.61, 3.16], ["W", -10.96, -14.06, 1.59], ["W", -9.39, -12.48, 0.02], ["W", -7.84, -10.92, -1.54], ["W", -6.26, -9.37, -3.11], ["W", -4.69, -7.81, -4.68], ["W", -3.13, -6.24, -6.25], ["W", -9.38, -15.64, 3.13], ["W", -7.83, -14.08, 1.58], ["W", -6.26, -12.5, 0.01], ["W", -4.69, -10.94, -1.55], ["W", -3.12, -9.38, -3.12], ["W", -1.56, -7.8, -4.68], ["W", -6.28, -15.64, 3.13], ["W", -4.69, -14.06, 1.57], ["W", -3.09, -12.51, -0.01], ["W", -1.55, -10.96, -1.53], ["W", 0.0, -9.37, -3.11], ["W", -1.55, -14.04, 1.54], ["W", 1.55, -14.04, 1.55], ["W", -15.65, -6.24, -3.11], ["W", -14.07, -7.81, -1.55], ["W", -12.49, -6.24, -3.12], ["W", -12.5, -9.37, 0.02], ["W", -10.92, -7.81, -1.52], ["W", -9.4, -6.24, -3.11], ["W", -7.83, -4.68, -4.68], ["W", -12.53, -12.52, 3.16], ["W", -10.94, -10.92, 1.57], ["W", -7.86, -7.81, -1.52], ["W", -6.26, -6.25, -3.11], ["W", -4.69, -4.68, -4.69], ["W", -10.96, -14.05, 4.72], ["W", -9.4, -12.5, 3.15], ["W", -7.84, -10.92, 1.56], ["W", -6.28, -9.37, 0.01], ["W", -4.69, -7.81, -1.55], ["W", -3.11, -6.23, -3.1], ["W", -1.56, -4.68, -4.67], ["W", -9.4, -15.62, 6.27], ["W", -7.85, -14.06, 4.71], ["W", -6.27, -12.5, 3.14], ["W", -4.69, -10.93, 1.57], ["W", -3.12, -9.37, 0.01], ["W", -1.56, -7.79, -1.55], ["W", -4.7, -14.06, 4.7], ["W", -3.12, -12.49, 3.13], ["W", -1.54, -10.93, 1.57], ["W", 0.0, -9.38, 0.02], ["W", -1.56, -14.06, 4.69], ["W", 0.0, -12.48, 3.12], ["W", 1.54, -10.94, 1.57], ["W", -14.08, -4.68, -1.55], ["W", -14.09, -7.8, 1.6], ["W", -12.5, -6.25, 0.02], ["W", -10.94, -4.7, -1.55], ["W", -12.52, -9.37, 3.14], ["W", -10.92, -7.81, 1.55], ["W", -7.84, -4.7, -1.55], ["W", -6.25, -3.12, -3.12], ["W", -10.95, -10.95, 4.72], ["W", -9.39, -9.37, 3.12], ["W", -7.86, -7.81, 1.55], ["W", -6.27, -6.25, 0.01], ["W", -4.67, -4.69, -1.55], ["W", -3.11, -3.13, -3.12], ["W", -10.96, -14.05, 7.81], ["W", -7.84, -10.95, 4.71], ["W", -6.25, -9.36, 3.14], ["W", -4.69, -7.81, 1.58], ["W", -3.1, -6.22, 0.01], ["W", -7.85, -14.06, 7.81], ["W", -6.28, -12.51, 6.26], ["W", -4.7, -10.92, 4.7], ["W", -3.13, -9.36, 3.14], ["W", -1.56, -7.81, 1.58], ["W", -0.03, -6.22, 0.01], ["W", -3.12, -12.49, 6.27], ["W", -1.56, -10.92, 4.69], ["W", -0.02, -12.49, 6.26], ["W", 1.54, -10.93, 4.67], ["W", -14.09, -4.7, 1.59], ["W", -12.52, -6.24, 3.15], ["W", -10.95, -4.71, 1.57], ["W", -9.39, -3.14, 0.01], ["W", -12.54, -9.39, 6.28], ["W", -10.96, -7.81, 4.69], ["W", -9.41, -6.25, 3.13], ["W", -7.84, -4.71, 1.56], ["W", -6.26, -3.13, 0.0], ["W", -10.97, -10.96, 7.81], ["W", -9.4, -9.39, 6.26], ["W", -7.82, -7.82, 4.69], ["W", -6.25, -6.27, 3.14], ["W", -4.68, -4.69, 1.56], ["W", -3.09, -3.16, 0.0], ["W", -1.56, -1.58, -1.56], ["W", -9.4, -12.51, 9.37], ["W", -7.85, -10.96, 7.81], ["W", -6.25, -9.37, 6.24], ["W", -3.13, -6.26, 3.13], ["W", -0.02, -3.16, 0.0], ["W", -1.57, -7.83, 4.68], ["W", -0.02, -6.25, 3.11], ["W", -12.51, -3.15, 3.14], ["W", -12.53, -6.25, 6.24], ["W", -9.41, -3.15, 3.14], ["W", -7.82, -1.57, 1.57], ["W", -7.84, -4.7, 4.69], ["W", -6.26, -3.13, 3.13], ["W", -4.69, -1.56, 1.56], ["W", 0.0, -0.01, -0.01]]}, "notes_on_the_results": {"doubts": ["In r²SCAN, PBEsol and LDA a higher range of η moves the value by over 20%."]}, "run_times": ["relaxations with the learned potential PET-MAD, and not DFT, 4 runs (200 atoms): 17 to 26 s each on 4 vCPUs (AMD EPYC).", "PBEsol test for moments, in VASP, 3 runs (200 atoms): 3,382 to 3,952 s each on 32 vCPUs (AMD EPYC, Intel Xeon).", "PBEsol relaxation, in VASP, 4 runs (200 atoms): 775 to 2,458 s each on 32 vCPUs (AMD EPYC, Intel Xeon).", "r²SCAN single point with optical matrix elements, in VASP, 6 runs (200 atoms): 2,029 to 9,655 s each on 32 vCPUs (AMD EPYC).", "PBEsol single point with optical matrix elements, in VASP, 6 runs (200 atoms): 1,462 to 4,130 s each on 32 vCPUs (AMD EPYC, Intel Xeon).", "LDA single point with optical matrix elements, in VASP, 6 runs (200 atoms): 1,051 to 4,693 s each on 32 vCPUs (AMD EPYC, Intel Xeon)."]}